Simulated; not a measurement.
{"formula": "Ca2LaNbO6", "space_group": "R3", "property": "point defect", "of": {"defect": "F on O's site", "site": ["O", "9b", 0.066, 0.6712, 0.2839]}, "method": {"name": "r²SCAN supercell at one k-point, searched from several starting structures in PBEsol, relaxed in VASP, given its energies by single points in our DFT code, corrected for its size, and set against HSE06's band edges", "program": "VASP 6.6.1 for the supercells' structures, with our DFT code for their energies, our DFT code for the band edges and the permittivity, and pydefect 0.10.1 for the correction", "known_error": "Twenty donors' levels were 0.15 eV from measured ones on average, but the seven deeper than 0.1 eV were 0.4 off and the worst 1.4; formation energies were 0.5 eV off for Schottky and Frenkel pairs, nearly all in halides, and a like calculation of neutral oxygen vacancies was 0.8 eV off. All those tests but the oxygen vacancies' had VASP's energies for the supercells, and not our DFT code's. The cells weren't relaxed again in our DFT code, which would usually change the energies only slightly. A capture's relaxation and emission peak are more sensitive to that."}, "notes": ["Only the nearest neighbours are listed, so longer bonds may be left out. In such a compound of Nb, HSE06's gap may be too wide as well as too narrow, and the levels' depths err with it. The edges' error also passes into the formation energies of charged states, and of those with a shallow or localised carrier.", "The remaining notes are on the crystal's structure and ground state.", "The crystal lies 60 meV per atom above another structure of this formula, one built by analogy with a form of Ca₂NdNbO₆, in space group Pc.", "In a wide-gap oxide of Ti, V, Nb, Ta, Mo or W, the gap in r²SCAN is typically 0 to 15% below the measured edge of absorption, by our tests."], "caution": "Some of these results are doubtful; see the notes after them.", "values": {"host_band_gap_eV": 5.32, "stable_charges": [1, 0], "further_charges_may_be_stable": true, "transition_levels": [{"charges": "+1/0", "above_valence_band_eV": 4.43, "below_conduction_band_eV": 0.89, "kind": "electron localised at the defect"}], "formation_energy_with_fermi_level_at_valence_band_top_eV": {"+1": -3.29, "0": 1.14}, "formation_energy_with_fermi_level_in_mid_gap_eV": -0.63, "growth_for_these_energies": {"favours_the_defect": "most", "chemical_potentials_from_elements_at_0_K_eV": {"F": -5.38, "O": -4.42}, "in_equilibrium_with": ["the phases into which the crystal would decompose, in its place", "solid CaO from the Materials Project", "solid Ca₄Nb₂O₉ from the Materials Project", "solid La₃NbO₇ from the Materials Project", "solid CaNb₂O₄ from the Materials Project", "solid LaOF from the Materials Project"]}, "unpaired_electrons": {"+1": 0, "0": 1}, "capture_of_a_carrier": {"charge_before": 0, "captures": "hole", "zero_phonon_line_eV": 4.43, "relaxation_energy_eV": 0.99, "mean_phonon_energy_meV": 76, "huang_rhys_factor": 13.1, "classical_barrier_to_nonradiative_capture_eV": 2.98, "emission_peak_if_radiative_eV": 3.44, "emission_width_at_300_K_eV": 0.68}}, "structure": {"cell": {"a": 5.771, "c": 14.967}, "sites": [["Ca", "3a", 0, 0, 0], ["Ca", "3a", 0, 0, 0.4956], ["La", "3a", 0, 0, 0.2241], ["Nb", "3a", 0, 0, 0.71], ["O", "9b", 0.0163, 0.3926, 0.4383], ["O", "9b", 0.066, 0.6712, 0.2839]], "relaxed_in": "r²SCAN", "starting_structure": "a calculated one from the Alexandria database"}, "ground_state": {"method": "r²SCAN", "program": "our DFT code", "energy_above_hull_meV_per_atom": 60, "magnetic_order": "none"}, "notes_on_the_results": {"notes": ["Charges from +1 to −1 were calculated, in a supercell of 60 atoms whose images lie 10.1 Å apart. There, at one mean-value k-point, away from Γ, VASP relaxed eleven defect structures with PBEsol, and then, with r²SCAN, the best at each charge that the defect held. A relaxation stops, often at its first step in the second functional, once it is predicted to gain under 4 meV more in the first or 8 meV in the second, and that gain is counted. One that runs out of steps may have up to 50 meV left. The size correction (after Kumagai and Oba) uses a static permittivity of 21. Of two sites it is on the one that is lowest at a charge of +1, by 0.28 eV in PBEsol. Its other charges were started only there, and on another site its levels may differ.", "Aligned by the mean electrostatic potential, HSE06's valence-band top lies 0.71 eV below r²SCAN's, and its conduction-band bottom 0.42 eV above r²SCAN's, whose gap is 4.20 eV with the supercell's settings. Unless it is said below, a deep level stays put while those edges move, so its depth changes by that edge's shift.", "The formation energies and levels are from single points in our DFT code with r²SCAN, at the same k-point, on the structures that VASP relaxed: the perfect cell's and the defect's at a charge of +1, and also as the trapped electron distorts it. The elements' energies are our DFT code's too, as the chemical potentials are. The structures, the spins, the orbitals that decide which states count and the relaxation that follows a capture are VASP's. So are r²SCAN's own gap and band edges above, and the energy by which the perfect crystal traps a carrier, which therefore compares only roughly with the energies here.", "At the level (+1/0) the electron is localised on a single Nb (one with 1 F and 5 O neighbours). Its energy is taken from the orbital that it fills, in the distorted cell with that orbital empty, since r²SCAN would spread it out, and moves with the conduction-band bottom from r²SCAN to HSE06. It isn't known whether the defect can turn negative, since no starting structure put a second electron into the first one's distortion.", "At a charge of +1, it has 2 Ca at 2.28 to 2.47 Å, 1 Nb at 2.38 Å, 1 La at 2.40 Å and 3 O at 2.71 to 2.76 Å, where O had 1 Nb at 2.09 Å, 2 Ca at 2.27 to 2.39 Å, 1 La at 2.30 Å and 3 O at 2.69 to 2.75 Å. At a charge of 0 the defect has the localised electron. 77% of its orbital is on one Nb. The Nb's 5 bonds to O, of 1.88 to 2.05 Å, lengthen by between 0.02 and 0.13 Å, and its bond to F, of 2.38 Å, lengthens by 0.03 Å.", "These energies put the crystal 56 meV per atom above its competing phases of other formulas, so it is taken as level with them, which narrows the chemical potentials' range or fixes them.", "At a charge of 0 the defect can capture a hole from the valence-band top, which frees 4.43 eV. The atoms then move, by 1.6 amu^½ Å in mass-weighted distance, and give 0.99 eV to phonons, so the emission peaks at 3.44 eV. Of that relaxation, 0.35 eV is the correction for the cell's size, mostly for the ions' polarisation beyond it. The motion and its forces are only those within the cell. By the forces that set off that motion, the phonons' mean energy is 76 meV, and so the Huang–Rhys factor is 13. That makes the band 0.65 eV wide at half its height in the cold, and 0.68 eV at 300 K. The two states' parabolas cross 3.0 eV up, which is the classical barrier to capture without light. Any error in HSE06's gap passes into these energies. Stiff modes rule the phonons' mean energy, so the Huang–Rhys factor is a lower bound. The hole is taken from its band's edge, though by this method it first traps itself in this crystal, by 0.74 eV, which would lower the zero-phonon line by as much. In our tests in GaN, this method's emission peaks were 0.15 to 0.9 eV too low.", "At a charge of −1 the extra electrons spread widely from each of the search's usual starting structures that settled in PBEsol, whose conduction band lies too low. A DX centre isn't ruled out.", "By this method an electron also traps itself in the perfect crystal, by 0.79 eV, so no more than the rest of its depth binds it to the defect.", "F₂ and O₂ are taken as no richer than at 1000 K and 1 bar, and all else is at 0 K. With the Fermi level less than 3.29 eV above the valence-band top its energy is below zero, so it would form until it had pushed the Fermi level back. No growth is in equilibrium with so unstable a crystal. Its own atoms' chemical potentials are on average 0.06 eV higher than those that are used, and one element's may be many times that, which would shift the formation energies, but not the levels."]}, "run_times": {"this_property": ["Our DFT code, r²SCAN single point (10 atoms, 4×4×4 k-mesh): 8 s on 4 vCPUs (AMD EPYC).", "Our DFT code, HSE06 single point with band energies (10 atoms, 50 k-points, bands at 6 k-points): 46 s on 16 vCPUs (AMD EPYC).", "Our DFT code, r²SCAN single point with band energies (10 atoms, 5×5×5 k-mesh, bands at 4 k-points): 9 s on 4 vCPUs (AMD EPYC).", "Our DFT code, r²SCAN DFPT Γ-point phonons, permittivity and Born charges with their ground state (10 atoms, 4×4×4 k-mesh, further k-points of its own for the field's response): 19 s on 16 vCPUs (AMD EPYC).", "pydefect, finite-size charge corrections, 14 runs: 2 to 3 s each on 4 vCPUs, summing to 29 s.", "Our DFT code, r²SCAN single point, 3 runs (60 atoms, 1 k-point): from 20 s to 40 s (charged cell) on 4 vCPUs (Intel Xeon), summing to 97 s.", "Our DFT code, r²SCAN single point with band energies (10 atoms, 5×5×5 k-mesh, bands at 16 k-points): 29 s on 4 vCPUs (Intel Xeon).", "Its runs, timed or not, include those on the perfect crystal, and any on an element, but not those behind its hull of competing phases."]}}